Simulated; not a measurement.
{"formula": "Pd2ZrAl", "space_group": "P6_3/mmc", "property": "optical response and colour of a metal", "method": {"name": "r²SCAN", "program": "dft", "known_error": "In our tests on 21 metals, its reflectance near 633 nm missed the measured one by 4 percentage points in the median, but by 19 to 28 in copper, TiN and AuAl₂, and in an earlier test by 38 in VN."}, "notes": ["The spectrum is that of independent particles, without local fields or spin–orbit coupling. The free electrons' damping isn't calculated, but taken as 0.1 eV. The transitions between bands are smeared by 0.1 eV, and their lifetimes, which would smooth peaks and dips, are left out.", "A reflectance is a flat surface's at normal incidence, and the colour is that of its mirror reflection in daylight. They and ε are means over polarisations. The film is free-standing and has that mean ε, and the sunlight is AM1.5G. The sphere is far smaller than the wavelength, and a value for a range is a mean over photon energy. The dip is the lowest clear local minimum from 390 to 750 nm, and its place is only rough.", "The lowest plasmon is taken as the first energy at which ε₁ rises through zero with an ε₂ under 2, or under 5 if that zero is sharp. The strongest peak of energy loss can lie far higher. Over 8 eV ε₁ often grazes zero, so the plasmon can be many eV wide, and another zero could have counted. Its energy hasn't been tested against measurement."], "values": {"unscreened_plasma_energy_of_free_electrons_eV": 4.57, "least_unscreened_plasma_energy_over_polarisations_eV": 3.69, "polarisation_of_plasmon_and_onset": "across c", "lowest_plasmon_eV": 13.68, "interband_onset_eV": null, "reflectance_percent": {"450 nm": 51, "550 nm": 45, "633 nm": 38, "650 nm": 36}, "permittivity_at_633_nm": {"ε1": 11, "ε2": 11}, "dip_in_reflectance": {"wavelength_nm": 700, "reflectance_percent": 31}, "interband_ε2": {"0.5 eV": 29, "0.75 eV": 30, "1 eV": 21, "1.25 eV": 14, "1.5 eV": 11, "2 eV": 11, "3 eV": 14, "5 eV": 8.4}, "colour_CIELAB": {"L*": 73, "a*": -4, "b*": -6, "C*": 7}, "sunlight_absorbed_by_an_opaque_piece_percent": 48, "daylight_through_a_10_nm_film_percent": 27, "width_of_hyperbolic_range_eV": 0.0, "absorption_of_a_small_sphere_in_water_um2_per_um3": {"400 to 700 nm": 12, "700 to 1350 nm": 9.5}, "mean_interband_ε2_from_800_to_2500_nm": 20}, "structure": {"cell": {"a": 4.284, "c": 8.593}, "sites": [["Pd", "4f", "1/3", "2/3", 0.5853], ["Zr", "2c", "1/3", "2/3", 0.25], ["Al", "2a", 0, 0, 0]], "relaxed_in": "r²SCAN", "starting_structure": "a calculated one from the Open Quantum Materials Database"}, "ground_state": {"method": "r²SCAN", "program": "dft", "energy_above_hull_meV_per_atom": 0, "magnetic_order": "none"}, "notes_on_the_results": {"notes": ["The free electrons' plasma energy is 4.57 eV (4.9 across c and 3.7 along c). The plasmon is given for light polarised across c, where the crystal conducts best. That polarisation's ε₁ first rises through zero at 1.66 eV, but with an ε₂ of 6.7 that is too damped to count as a plasmon. The lowest zero that is sharp, or has little loss, is the plasmon at 13.68 eV. By axis, the lowest plasmons are: none under 8 eV (a zero at 1.66 eV is too damped) across c and 5.76 eV (a zero at 0.65 eV is too damped) along c.", "Up to 8 eV, the mean ε₂ of the transitions between bands has a local peak of 19 at 2.6 eV. For light polarised across c, the ε₂ of the transitions between bands is already over 1 at 0.3 eV, the lowest energy that is looked at, so no onset is given. A clear window, in which it stays under 1 just above the plasmon, is looked for only where the plasmon lies under 5 eV.", "At 633 nm, depending on the polarisation, it reflects 36% across c and 42% along c, a contrast of 6 points.", "Between 0.5 and 5 eV, a small sphere of it in water absorbs with its most prominent peak at 1.62 eV, where its cross-section for each volume is 17 μm² per μm³ and ε is −0.95 + 7.1i for the polarisation that absorbs most. By 5 eV that cross-section has risen further, to 60. The sphere's plasmon needs ε₁ near −3.5 and a small ε₂.", "From 0.66 eV to 1.65 eV, ε₁ is negative for one polarisation and positive for another, and that is the widest of several such stretches. But to count as hyperbolic it has to be larger in size than ε₂ in both, and no such range is 0.05 eV wide. Within that stretch it comes nearest at 0.96 eV, where ε is −28 + 27i across c and 10 + 22i along c."]}, "run_times": {"this_property": ["r²SCAN single point with independent-particle optics (8 atoms, 500 k-points, 123 bands, k·p interpolation between the k-points): 62 s on 4 vCPUs (AMD EPYC)."]}}